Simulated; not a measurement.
{"formula": "BaLaZn2Ge2", "space_group": "P-3m1", "property": "surface energy and work function", "of": {"face": "(0 0 0 1)", "termination": "half a plane of Ba, with ZnGe at 2.55 Å beneath it as cut"}, "method": {"name": "r²SCAN on a slab", "program": "dft", "known_error": "In our r²SCAN tests, work functions were 0.2 eV too low on average and up to 0.7 (37 faces of 16 crystals), and five elements' mean surface energies within 21% of measurement; compounds' are untested."}, "notes": ["The surface stress is rough: in our test on one face of a metal, it went from 0.8 to 1.9 N/m with the mesh and the thickness.", "The cut leaves half of one plane on each side, and a face that ends in a whole plane can have very different values.", "The cut breaks 18.5 Ba–Ge (3.55 Å), 18.5 Ba–Zn (3.60 Å) and 12.3 Ba–Ba (4.33 Å) bonds per nm², for the two new faces together.", "The slab is bare and stoichiometric. A learned potential (PET-OMat) chose its cut and starting positions, from which r²SCAN relaxed it. A reconstruction may have been missed, and no other thickness was tried."], "caution": "Some of these results are doubtful; see the notes after them.", "structure": {"cell": {"a": 4.331, "c": 9.343}, "sites": [["Ba", "1a", 0, 0, 0], ["La", "1b", 0, 0, 0.5], ["Zn", "2d", "1/3", "2/3", 0.2772], ["Ge", "2d", "1/3", "2/3", 0.7309]], "relaxed_in": "r²SCAN", "starting_structure": "a calculated one from the Alexandria database", "slab": {"atoms": 24, "thickness_A": 18.7, "surface_cell": {"a": 4.33, "b": 7.5, "gamma": 90.0}}}, "values": {"surface_energy_J_per_m2": 0.88, "work_function_eV": 2.03, "tensile_surface_stress_averaged_over_directions_N_per_m": 0.4, "outer_atoms_move_out_from_slab_middle_A": {"Ba": -0.33}}, "ground_state": {"method": "r²SCAN", "program": "dft", "energy_above_hull_meV_per_atom": 5, "magnetic_order": "none"}, "notes_on_the_results": {"notes": ["Those differ slightly, which adds to the error of any difference between the runs, and can by itself fail a check.", "Another cut of this face gives 0.87 J/m², as the mean of its two sides."]}, "run_times": {"this_property": ["The learned potential PET-OMat, first guess at the structure, which DFT may not use (6 atoms): 9 s on 4 vCPUs (AMD EPYC).", "The learned potential PET-OMat, screening and relaxations of candidate slabs, 3 runs (at most 112 atoms): from 40 s (1 face) to 3.5 min (13 faces) on 16 vCPUs (AMD EPYC), summing to 5.4 min.", "r²SCAN relaxation in a fixed cell, 6 runs (cell with vacuum): from 25 s (12 atoms, 81 k-points, 7 steps) to 2.6 min (24 atoms, 36 k-points, 6 steps) on 16 vCPUs, summing to 5.8 min.", "r²SCAN single point, 4 runs: from 18 s (6 atoms, 1,183 k-points) to 74 s (6 atoms, 1,482 k-points) on 4 vCPUs (Intel Xeon), summing to 3.5 min.", "r²SCAN single point, 7 runs: from 16 s (12 atoms, 728 k-points) to 1.9 min (24 atoms, 78 k-points, cell with vacuum) on 16 vCPUs, summing to 6.1 min.", "r²SCAN single point (24 atoms, 104 k-points, cell with vacuum): 55 s on 16 vCPUs (AMD EPYC).", "Together these used 5.1 vCPU-hours.", "These runs were for 6 cuts of its faces together."]}}